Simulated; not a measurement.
{"formula": "Na2In2RhO6", "space_group": "C2/m", "property": "band gap", "method": {"name": "HSE06, without phonons or spin–orbit coupling", "program": "dft", "known_error": "In our one test on a magnet of a 4d or 5d metal HSE06's gap was about 2 eV wider than the measured one, and in 44 magnetic insulators of 3d metals it missed by 0.7 eV on average."}, "notes": ["The least direct gap is taken within one spin.", "HSE06 with spin–orbit coupling isn't set up here for magnets.", "Spin–orbit coupling, which is left out, may change this gap.", "An atomic sphere holds only a third to three quarters of a 4d or 5d ion's spin.", "Coordinates of k are in the reciprocal axes of the conventional cell.", "The remaining notes are on the crystal's structure and ground state.", "Without a U, r²SCAN can turn an insulating oxide or halide with moments into a metal.", "r²SCAN can give a metal moments that are too large, or that the real one lacks, and can choose the wrong order."], "caution": "Some of these results are doubtful; see the notes after them.", "structure": {"cell": {"a": 5.567, "b": 9.427, "c": 5.725, "beta": 107.77}, "sites": [["Na", "4g", 0, 0.1609, 0], ["In", "4h", 0, 0.3376, 0.5], ["Rh", "2c", 0, 0, 0.5], ["O", "4i", 0.244, 0, 0.2981], ["O", "8j", 0.2149, 0.1571, 0.6965]], "relaxed_in": "r²SCAN", "starting_structure": "a calculated one from the Alexandria database"}, "values": {"band_gap_eV": 1.29, "gap_type": "indirect", "valence_top_at": "zone-boundary point k = (0, 1, 0)", "conduction_bottom_at": "Γ", "least_direct_gap_eV": 1.64, "least_direct_gap_at": "Γ", "band_gap_with_spin_orbit_eV": null, "sizes_of_the_largest_moments_within_atomic_spheres_μB": {"Rh": 0.64}}, "ground_state": {"method": "r²SCAN", "program": "dft", "energy_above_hull_meV_per_atom": 65, "band_gap_eV": 0.0, "magnetic_order": "ferromagnetic", "kind_of_order_is_decided_in_this_method": false}, "notes_on_the_results": {"notes": ["Both edges belong to the minority spin.", "HSE06 can hold up moments and open a false gap in a compound of a 4d or 5d metal that is really a metal, as many ruthenates and molybdates are.", "The structure was relaxed as a metal's, since r²SCAN leaves it no gap.", "The remaining notes are on the crystal's structure and ground state.", "The magnetic order is undecided, since the lowest states are too close to rank with confidence.", "The ground state leaves out spin–orbit coupling, which is strong on Rh, and can change or remove the moments, and with them the order and any gap."]}, "run_times": {"this_property": ["HSE06 single point with band energies, 2 runs (11 atoms, 5×5×5 k-mesh, spin-polarised): 1.7 min (bands at 5 k-points) and 1.9 min (bands at 12 k-points) on 16 vCPUs (Intel Xeon)."]}}